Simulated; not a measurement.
{"formula": "Mg2CuAu", "space_group": "Fm-3m", "property": "Mössbauer parameters", "of": {"nucleus": "197Au"}, "method": {"name": "r²SCAN", "program": "dft", "known_error": "In our tests on ten salts, and no alloy, its splittings missed the measured ones by 0.4 mm/s on average, and by as much where they were small."}, "notes": ["The parameters are for atoms at rest. They are calculated with harder PAW data than usual. Velocities are for the γ ray of 77.3 keV.", "The line was fitted to shifts from −1.47 to +2.45 mm/s, so one outside that range may be further off.", "The values leave out spin–orbit coupling."], "values": {"sites": {"Au": {"isomer_shift_mm_per_s": null, "quadrupole_splitting_mm_per_s": 0}}}, "structure": {"cell": {"a": 6.393}, "sites": [["Mg", "8c", 0.25, 0.25, 0.25], ["Cu", "4a", 0, 0, 0], ["Au", "4b", 0.5, 0.5, 0.5]], "relaxed_in": "r²SCAN", "starting_structure": "a calculated one from the Alexandria database"}, "ground_state": {"method": "r²SCAN", "program": "dft", "energy_above_hull_meV_per_atom": 40, "magnetic_order": "none"}, "notes_on_the_results": {"notes": ["At Au the isomer shift comes out as +4.91 mm/s.", "By Löwdin's projections, Au's d orbitals hold 9.82 electrons. These counts move charge from anions to cations, so they compare only between sites with like neighbours, and to about 0.03 electron.", "The isomer shift is against a source in Pt, from the density at the nucleus by a straight line that is fitted to the measured shifts of 12 sites. It misses those by nearly a fifth of their range, so the shift isn't given as a value."]}, "run_times": {"this_property": ["r²SCAN single point with electric field gradients, 2 runs (4 atoms, 800 eV cutoff): 23 s (18×18×18 k-mesh) and 46 s (25×25×25 k-mesh) on 4 vCPUs (AMD EPYC).", "r²SCAN single point (4 atoms, 15×15×15 k-mesh): 10 s on 4 vCPUs (AMD EPYC).", "Together these used 5.3 vCPU-minutes."]}}